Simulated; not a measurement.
{"formula": "C6H12O2", "space_group": "P-1", "property": "Bader charges", "method": {"name": "r²SCAN+rVV10, with Bader's analysis of the density", "program": "our DFT code", "known_error": "In our tests on over 100 crystals, our DFT code's and VASP's mean charges of an element differed by 0.01 e in the median, and by about 0.3 e at most, in perchlorates, where our DFT code's match a calculation with all the electrons."}, "notes": ["Sites are numbered by element in the order of the structure's list, and are given only where an element's atoms differ by 0.05 e or more.", "A Bader charge is not an oxidation state: in a salt it's usually smaller, and in an alloy it also counts how the atoms share the space.", "Our own script averages the atoms' charges, and gives any maximum of the density on a bond between two like atoms of a non-metal or metalloid to those atoms.", "The remaining notes are on the crystal's structure and ground state.", "In a crystal of molecules, the gap in r²SCAN+rVV10 was typically 35 to 45% narrower than by G₀W₀ in our tests."], "structure": {"cell": {"a": 4.697, "b": 7.407, "c": 9.674, "alpha": 100.47, "beta": 95.2, "gamma": 98.62}, "sites": [["C", "2i", 0.0385, 0.3184, 0.1473], ["C", "2i", 0.0726, 0.5388, 0.7459], ["C", "2i", 0.1604, 0.5754, 0.3672], ["C", "2i", 0.2009, 0.7831, 0.9696], ["C", "2i", 0.2587, 0.064, 0.6949], ["C", "2i", 0.4275, 0.1916, 0.617], ["H", "2i", 0.0715, 0.6615, 0.451], ["H", "2i", 0.1267, 0.8893, 0.0451], ["H", "2i", 0.0375, 0.0189, 0.6427], ["H", "2i", 0.1287, 0.2196, 0.2031], ["H", "2i", 0.1777, 0.4454, 0.8015], ["H", "2i", 0.2404, 0.61, 0.6933], ["H", "2i", 0.2183, 0.3886, 0.1014], ["H", "2i", 0.2626, 0.1288, 0.8057], ["H", "2i", 0.2816, 0.686, 0.0297], ["H", "2i", 0.2912, 0.487, 0.4146], ["H", "2i", 0.3842, 0.8516, 0.9255], ["H", "2i", 0.3632, 0.9411, 0.6905], ["O", "2i", 0.3467, 0.6984, 0.2997], ["O", "2i", 0.3732, 0.1954, 0.4923]], "relaxed_in": "r²SCAN+rVV10", "starting_structure": "a measured one from the Crystallography Open Database"}, "values": {"mean_charges_e": {"C": 0.34, "H": 0.03, "O": -1.2}, "charges_of_unlike_sites_e": {"C1": 0.04, "C2": 0.03, "C3": 0.41, "C4": -0.02, "C5": -0.05, "C6": 1.63, "H1": 0.05, "H2": 0.0, "H3": 0.09, "H4": 0.0, "H5": 0.01, "H6": 0.02, "H7": 0.0, "H8": 0.04, "H9": 0.01, "H10": 0.06, "H11": 0.0, "H12": 0.08, "O1": -1.15, "O2": -1.25}, "mean_basin_volumes_Å3": {"C": 8.2, "H": 6.8, "O": 15.5}}, "ground_state": {"method": "r²SCAN+rVV10", "program": "our DFT code", "energy_above_hull_meV_per_atom": 97, "magnetic_order": "none"}, "notes_on_the_results": {"notes": ["The remaining notes are on the crystal's structure and ground state.", "Its volume ends 8% smaller than in the measured structure from which it began. The calculation leaves out thermal and zero-point expansion.", "Another structure of this formula, a measured one (COD 4502413) in space group P2_1/c, made of separate C₆H₁₂O₂ molecules whose atoms are bonded differently, lies 6 meV per atom below the crystal."]}, "run_times": {"this_property": ["Our DFT code, r²SCAN+rVV10 single point with Bader charges (40 atoms, 140 k-points): 19 s on 16 vCPUs (AMD EPYC)."]}}